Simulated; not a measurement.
{"formula": "NbP", "space_group": "P-6m2", "property": "shifts of the vibrations at Γ with pressure", "method": {"name": "harmonic modes at Γ, from force constants by perturbation theory in r²SCAN, in cells with 2% less and more volume, with the shape and atoms relaxed", "program": "The DFT code, with our own scripts for the modes and their slopes", "known_error": "In our only test on a metal, Sb, the slope was nearly twice the measured one, while in 14 insulators without moments, half of 62 measured slopes, all under 10 cm⁻¹ per GPa, were met within 0.4."}, "notes": ["A Grüneisen parameter is −d ln ν/d ln V, and a slope is that times the frequency over the bulk modulus, both at zero pressure and 0 K.", "In our tests on 20 non-magnetic metals in r²SCAN, 1.5 times the k-points along each axis changed the highest line's Grüneisen parameter by 3% or less in 18, and by 10 and 14% in the other two.", "In our tests, two codes' Grüneisen parameters differed by up to 0.15 for lines above 170 cm⁻¹, and mostly by up to 0.4 for those from 90 to 150, and none under 90 was compared.", "The k-points can move a metal's low modes far: in our tests a denser mesh raised one by half in one metal, and made a large imaginary one real in another."], "caution": "Some of these results are doubtful; see the notes after them.", "values": {"highest_mode_slope_cm-1_per_GPa": 2.4, "highest_mode_gruneisen_parameter": 1.2, "least_gruneisen_parameter_of_modes_from_50_cm-1": 1.2, "modes": [{"frequency_cm-1": 312, "symmetry": "A2″", "allowed_in": "infrared", "gruneisen_parameter": 2.34, "slope_cm-1_per_GPa": 3.9, "kinetic_energy_and_motion": "P 75%, Nb 25%"}, {"frequency_cm-1": 366, "symmetry": "E′", "allowed_in": "Raman and infrared", "gruneisen_parameter": 1.2, "slope_cm-1_per_GPa": 2.4, "kinetic_energy_and_motion": "P 75%, Nb 25%"}], "bulk_modulus_GPa": 187, "percent_change_of_axes_for_1_percent_of_volume": {"a": 0.42, "c": 0.16}}, "measured": ["Measured on NbP (I41md): bulk modulus 207 GPa (synchrotron XRD in a diamond anvil cell)."], "structure": {"cell": {"a": 3.334, "c": 3.327}, "sites": [["Nb", "1a", 0, 0, 0], ["P", "1d", "1/3", "2/3", 0.5]], "relaxed_in": "r²SCAN", "starting_structure": "a calculated one from the Open Quantum Materials Database"}, "ground_state": {"method": "r²SCAN", "program": "dft", "energy_above_hull_meV_per_atom": 11, "magnetic_order": "none"}, "notes_on_the_results": {"notes": ["If it's really a metal, free electrons largely hide the infrared lines.", "A separate calculation of its harmonic spectrum, by frozen waves, found no imaginary mode at its own wavevectors.", "The remaining notes are on the crystal's structure and ground state.", "The crystal lies 11 meV per atom above another structure of this formula, one from the Materials Project in space group I4_1md."]}, "run_times": {"this_property": ["r²SCAN relaxation in a fixed cell, 5 runs (2 atoms, 20×20×20 k-mesh, 1 step): 9 to 13 s each on 4 vCPUs (AMD EPYC), summing to 52 s.", "r²SCAN DFPT Γ-point phonons with their ground state, 3 runs (2 atoms, 20×20×20 k-mesh): 59 to 68 s each on 16 vCPUs (AMD EPYC), summing to 3.1 min.", "Together these used 54 vCPU-minutes."]}}